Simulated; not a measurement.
{"formula": "Cu2In2TeS3", "space_group": "C2", "property": "doping limits", "method": {"name": "r²SCAN supercells of the charged native defects, at one k-point, corrected for their size, and set against HSE06's band edges", "program": "VASP 6.6.1, with our DFT code for the band edges and the permittivity, and pydefect 0.10.1 for the correction", "known_error": "Where two crystals' limits differed by 0.75 eV or more, the one with the lower value had reached the higher measured carrier density in 26 of 26 p-type pairs, mostly against three oxides, and 36 of 47 n-type ones, and in wide gaps the limits can be too hopeful by 0.7 eV or more."}, "notes": ["A limit is the Fermi level at which the first of these native defects costs nothing, and says nothing of whether a dopant dissolves or is shallow.", "The remaining notes are on the crystal's structure and ground state.", "r²SCAN puts Cu's and Ag's filled d levels too high, so such a compound's gap is typically 0.6 to 1.1 eV too narrow, and can close."], "caution": "Some of these results are doubtful; see the notes after them.", "structure": {"cell": {"a": 12.778, "b": 5.715, "c": 5.678, "beta": 116.22}, "sites": [["Cu", "4c", 0.1382, 0, 0.415], ["In", "4c", 0.1297, 0.4597, 0.8648], ["Te", "2a", 0, 0.7695, 0], ["S", "2b", 0, 0.1974, 0.5], ["S", "4c", 0.2498, 0.7282, 0.7255]], "relaxed_in": "r²SCAN", "starting_structure": "a calculated one from the Open Quantum Materials Database"}, "values": {"host_band_gap_eV": 1.04, "p_type_limit_above_valence_band_eV": -0.1, "n_type_limit_below_conduction_band_eV": -0.13, "growth_for_these_limits": "the best for each doping"}, "ground_state": {"method": "r²SCAN", "program": "our DFT code", "energy_above_hull_meV_per_atom": 29, "magnetic_order": "none"}, "notes_on_the_results": {"notes": ["The limits are from vacancies of Cu, In, Te and S; interstitial Cu, In, Te and S; the antisites S on Cu, S on In, Te on Cu, Te on In, Cu on S, Cu on Te, In on S, In on Te, In on Cu and Cu on In. Net charges are in brackets, with any spin. With its electrons paired, each is taken at its usual charges, or, if it has none, at growing charges of both signs, up to one that is too great for it, and beyond 4 only as far as its ions' full charges lead. Unpaired electrons are tried where one of those states has a level for them. A listed state needn't be the defect's stable one anywhere in the gap, and at a high charge may include carriers that the host traps beside it. The supercell has 48 atoms, and its images lie 10.7 Å apart. There, at one mean-value k-point, away from Γ, VASP relaxed 105 defect structures with PBEsol, and then, with r²SCAN, each defect's best at each charge that it held. A relaxation stops, often at its first step in the second functional, once it is predicted to gain under 4 meV more in the first or 8 meV in the second, and that gain is counted. One that runs out of steps may have up to 50 meV left. The size correction (after Kumagai and Oba) uses a static permittivity of 11.4 to 12.5 by axis, from our DFT code's perturbation theory with r²SCAN. That functional gives this crystal a direct gap of only 0.34 eV, so the permittivity is a rough one, from a coarse k-mesh that avoids the points of high symmetry.", "Aligned by the mean electrostatic potential, HSE06's valence-band top lies 0.59 eV below r²SCAN's, and its conduction-band bottom 0.11 eV above r²SCAN's, whose gap is 0.35 eV with the supercell's settings. These values leave out spin–orbit coupling, which narrows the ground state's gap by 0.02 eV. The chemical potentials are bounded by the crystal's competing phases, calculated in our DFT code with r²SCAN at 0 K. Any lower form of its own formula is ignored. These energies put the crystal 29 meV per atom above its competing phases of other formulas, which is within the functional's error, so it is taken as level with them, which narrows the chemical potentials' range or fixes them.", "p-type limit: −0.10 eV, counted from the valence-band top into the gap, and so inside the band. Only with the Fermi level there would In on Cu (2+) cost nothing. By HSE06's edges that is too near the edge to tell whether p-type doping is hindered. This is with chemical potentials, counted from the elements at 0 K, of −0.18 eV for Cu, −1.28 eV for In, 0.00 eV for Te and −0.55 eV for S, in equilibrium with elemental Te, solid CuInS₂ from the Materials Project, solid CuInTe₂ from the Materials Project and solid CuTe from our own calculations. The limit depends on how stable solid CuTe really is, for which only a predicted structure was used.", "In that growth, with the Fermi level at the valence-band top, the formation energies, in the order in which the donors would pin it, are 0.20 eV for In on Cu (2+), 1.49 eV for the Te vacancy (2+), 2.38 eV for interstitial In (3+), 0.87 eV for interstitial Cu (+), 1.03 eV for Te on In (+), 3.23 eV for In on Te (3+), 2.82 eV for interstitial In (2+, spin 1/2), 4.39 eV for In on S (3+), 1.93 eV for In on S (+), 3.86 eV for In on S (2+, spin 1/2), 2.00 eV for Te on Cu (+), 2.50 eV for In on Te (+), 2.69 eV for Cu on S (+), 3.01 eV for Cu on Te (+) and 3.53 eV for interstitial In (+). Where a defect costs more at a greater charge, by these energies it never takes that charge with the Fermi level in the gap. In on Cu (2+) has 3 S at 2.50 Å and 1 Te at 2.78 Å, where Cu had 3 S at 2.32 Å and 1 Te at 2.59 Å.", "n-type limit: −0.13 eV, counted from the conduction-band bottom into the gap, and so inside the band. Only with the Fermi level there would the Cu vacancy (−) and Cu on In (2−) cost nothing. By HSE06's edges that is too near the edge to tell whether n-type doping is hindered. This is with chemical potentials, counted from the elements at 0 K, of 0.00 eV for Cu, −0.82 eV for In, −0.32 eV for Te and −0.87 eV for S, in equilibrium with elemental Cu, solid CuInS₂ from the Materials Project and solid CuInTe₂ from the Materials Project.", "In that growth, with the Fermi level at the conduction-band bottom, the formation energies, in the order in which the acceptors would pin it, are 0.13 eV for the Cu vacancy (−), 0.26 eV for Cu on In (2−), 1.65 eV for the In vacancy (3−), 1.31 eV for the S vacancy (2−), 0.70 eV for Cu on In (−, spin 1/2), 1.91 eV for the In vacancy (2−, spin 1/2), 2.05 eV for the Te vacancy (2−), 3.68 eV for Cu on S (3−), 3.80 eV for Cu on Te (3−), 3.80 eV for In on Te (3−), 1.27 eV for Cu on S (−), 2.75 eV for Cu on Te (2−, spin 1/2), 4.32 eV for In on S (3−), 3.04 eV for interstitial S (2−), 1.55 eV for the Te vacancy (−, spin 1/2), 3.24 eV for In on Te (2−, spin 1/2), 3.36 eV for In on S (2−, spin 1/2), 1.76 eV for the S vacancy (−, spin 1/2), 4.13 eV for interstitial Te (2−), 2.16 eV for Cu on Te (−), 2.47 eV for interstitial S (−, spin 1/2), 2.56 eV for In on S (−) and 2.65 eV for In on Te (−). Where a defect costs more at a greater charge, by these energies it never takes that charge with the Fermi level in the gap. Around the Cu vacancy (−), its 3 nearest S (at first 2.32 Å away) move about 0.05 Å outwards, and its nearest Te (at first 2.59 Å away) moves about 0.2 Å inwards.", "The S vacancy (2+), the S vacancy (+), S on Cu (3+), S on Cu (+), S on Cu (2+), S on In (3+), S on In (+), S on In (2+), Te on Cu (3+), Te on Cu (2+), Te on In (3+), Te on In (2+), Cu on S (3+), Cu on S (2+), Cu on Te (3+), Cu on Te (2+), In on S (5+), In on S (4+), In on Te (5+), In on Te (2+) and In on Te (4+) are left out, since each doesn't hold that charge here, and takes electrons from the valence band or from distant atoms. Cu on S (2−) is left out, since it doesn't hold that charge here, and gives electrons to the conduction band or to distant atoms. Whether a defect holds a charge was tested only in PBEsol or r²SCAN, so a state that is left out might be held with the Fermi level between r²SCAN's band edge and HSE06's. Both limits lie beyond r²SCAN's own band edges, so such a state could pin the Fermi level sooner. A hole or an electron in a wide orbital that is made of a band's own states is taken to move with that band's edge from r²SCAN to HSE06. The formation energies above include that change, which is 1.17 eV for Cu on S (+), 1.17 eV for Cu on Te (+), 2.35 eV for In on S (3+), 1.76 eV for In on S (2+, spin 1/2), 1.17 eV for In on Te (3+), 0.59 eV for the S vacancy (−, spin 1/2), 0.59 eV for the In vacancy (2−, spin 1/2), 0.22 eV for Cu on Te (3−), 0.59 eV for Cu on In (−, spin 1/2), 0.22 eV for In on S (3−) and 0.11 eV for In on S (2−, spin 1/2)."]}, "run_times": {"this_property": ["Our DFT code, r²SCAN single point (8 atoms, 48 k-points): 7 s on 4 vCPUs (Intel Xeon 6975P-C).", "Our DFT code, HSE06 single point (8 atoms, 75 k-points): 71 s on 16 vCPUs (AMD EPYC).", "Our DFT code, r²SCAN single point with band energies (8 atoms, 5×5×5 k-mesh, bands at 4 k-points): 12 s on 4 vCPUs (AMD EPYC).", "Our DFT code, r²SCAN DFPT permittivity and Born charges with their ground state (8 atoms, 48 k-points): 5.6 min on 4 vCPUs (Intel Xeon 6975P-C).", "Our DFT code, r²SCAN DFPT Γ-point phonons with their ground state (8 atoms, 48 k-points): 58 min on 4 vCPUs (Intel Xeon 6975P-C).", "pydefect, finite-size charge corrections, 144 runs: 2 to 5 s each on 4 vCPUs, summing to 7.3 min.", "Its runs, timed or not, include those on the perfect crystal, and any on an element, but not those behind its hull of competing phases."]}}